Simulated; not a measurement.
{"formula": "Bi3FeMo2O12", "space_group": "C2/c", "property": "a calculation that gave no result", "of": "the electronic and static permittivities, Born charges and optical vibrations at Γ", "method": {"name": "the dielectric response, starting from the crystal as relaxed in HSEsol", "program": "our DFT code", "in_general": "Perturbation theory gives the electronic permittivity and, except in most magnets, the Born charges. Where it can't take the ground state's functional, another stands in. Harmonic vibrations give the ions' part. Against measurements, r²SCAN's electronic permittivity was typically 5% off (HSE06's 2%), at worst 31% high or 66% low, and the top frequency 3%. Across 120 crystals, r²SCAN's static permittivity was typically 4% off below 20, and 21% above. Our DFT code gives the electrons' response and force constants. A repeat uses VASP. Our own scripts take slopes where runs give only forces or Berry phases, impose symmetry and sum rules, find the modes, and apply Gonze and Lee's formulas."}, "notes": ["Its times may leave out other runs that it had begun."], "structure": {"cell": {"a": 16.781, "b": 11.531, "c": 5.233, "beta": 107.47}, "sites": [["Bi", "4e", 0, 0.1534, 0.25], ["Bi", "8f", 0.1512, 0.3873, 0.4065], ["Fe", "4e", 0, 0.6201, 0.25], ["Mo", "8f", 0.1687, 0.128, 0.9247], ["O", "8f", 0.0495, 0.2954, 0.527], ["O", "8f", 0.0873, 0.4583, 0.0046], ["O", "8f", 0.0926, 0.0466, 0.697], ["O", "8f", 0.1152, 0.209, 0.1177], ["O", "8f", 0.2171, 0.213, 0.7409], ["O", "8f", 0.2468, 0.042, 0.1418]], "relaxed_in": "HSEsol", "starting_structure": "a calculated one from the Materials Project"}, "notes_on_the_results": {"notes": ["It was stopped before it finished."]}, "run_times": {"this_calculation": ["Our DFT code, HSEsol DFPT Γ-point phonons with their ground state, unfinished (72 atoms, 8 k-points, spin-polarised): 20 h on 32 vCPUs (AMD EPYC).", "Our DFT code, HSEsol single point, unfinished (72 atoms, 8 k-points, spin-polarised): 20 h on 16 vCPUs (Intel Xeon).", "Together these used 960 vCPU-hours."]}}